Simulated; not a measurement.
{"material": "amorphous Ga₀.₅Mg₀.₅O₀.₉₁N₀.₂₃ on 4H-SiC", "family": "amorphous insulators on GaN and silicon carbide", "design": {"channel": "4H-SiC", "host": "Ga", "guest": "Mg", "share": 0.5, "nitrogen": 0.2}, "what": "one periodic stack of amorphous Ga₀.₅Mg₀.₅O₀.₉₁N₀.₂₃ and 4H-SiC(0001), with two interfaces", "formula": "Ga29Mg29C120H24N15O62Si120", "method": "Quenched from the melt with the learned potential PET-MAD, and partly relaxed in r²SCAN with the channel's inner planes held. The barriers use this stack's line-up, HSE06 edges for the channel, and dielectric-dependent PBE0 edges for the vibrating glass. The channel is two mirrored halves, whose backs are capped with hydrogen and face each other across a gap.", "check_against_measurements": {"summary": "Barriers for holes were compared with 18 photoemission values from three groups, mostly of simple oxides on GaN. A change of insulator within one group's values was 0.63 eV off, against 1.03 eV for predicting no change, but among the metal oxides alone it was hardly better than predicting no change. Barriers for electrons failed the same check (1.6 eV off, no better than no change), and oxynitrides, the interface's own dipole and the other properties are unchecked.", "properties": {"barrier for holes": {"bar": "missed, with an error in a change of 0.63 eV, where 0.5 was allowed and predicting no change gives 1.03", "least_change_taken_as_resolved": "0.65 eV"}}, "failed": {"barrier for electrons": "an error in a change of 1.63 eV, against a bar of 0.50 and 1.60 for predicting no change"}}, "known_limit": "Against 12 measured cases on GaN and SiC, ten of this method's conduction edges were within about 0.8 eV, as often high as low. MgO's was about 3 eV too low, and that of an oxide of Al and Ti 1.5 eV too high. So a change in the barrier for electrons between insulators was no better than predicting none.", "caveats": ["By our own rule, a cell is partly crystallised if its cations' strongest Bragg peak is over half a perfect crystal's. Glassy ones have 0.15 to 0.4 of it, and some lie between.", "The hybrid's gaps of these glasses can miss those of real films by about 2 eV either way. Silica's is 9.9 eV against a measured 8.9 (Afanas'ev and Stesmans, 2000), and MgO's barriers on GaN are 2.3 eV for holes and 0.1 for electrons, against a measured 1.2 and 2.8 (Supardan and colleagues, 2019)."], "why_null": "On GaN, this method put the conduction edge about 3 eV too low for MgO, and 1.5 eV too high for an oxide of Al and Ti, so it gives no barrier for electrons for insulators like those.", "quench_ps": 13.8, "partly_crystallised": false, "strongest_bragg_peak_of_the_cations": 0.224, "barriers_ev": {"electrons": null, "holes": 1.367}, "r2scan_gap_at_one_k_point_ev": 1.915, "largest_force_left_ev_angstrom": 0.094, "structure_from_learned_potential": {"lattice_angstrom": [[9.228, 5.328, 0.0], [-9.228, 5.328, 0.0], [0.0, 0.0, 45.878]], "sites_fractional": [["Si", 0.9998, 0.4969, 0.5983], ["Si", 0.1668, 0.8309, 0.5957], ["Si", 0.0033, 0.9993, 0.5955], ["Si", 0.1662, 0.3284, 0.6], ["Si", 0.3372, 0.6667, 0.5981], ["Si", 0.3351, 0.1679, 0.5969], ["Si", 0.5033, 0.5015, 0.5976], ["Si", 0.6676, 0.836, 0.5976], ["Si", 0.4998, 0.0028, 0.5978], ["Si", 0.6701, 0.3366, 0.5975], ["Si", 0.8348, 0.6676, 0.5966], ["Si", 0.8383, 0.1663, 0.6007], ["C", 0.1682, 0.6636, 0.584], ["C", 0.3336, 0.0009, 0.5833], ["C", 0.1693, 0.1679, 0.5834], ["C", 0.3337, 0.497, 0.5853], ["C", 0.5009, 0.8352, 0.5841], ["C", 0.5024, 0.3347, 0.5839], ["C", 0.6671, 0.6681, 0.5837], ["C", 0.8351, 0.0005, 0.584], ["C", 0.6711, 0.1689, 0.585], ["C", 0.8355, 0.501, 0.5838], ["C", 0.0003, 0.8314, 0.5826], ["C", 0.0025, 0.3316, 0.5851], ["Si", 0.1669, 0.6656, 0.5427], ["Si", 0.3336, 0.0004, 0.5423], ["Si", 0.1671, 0.1674, 0.5424], ["Si", 0.3328, 0.499, 0.5431], ["Si", 0.5001, 0.8338, 0.5427], ["Si", 0.5004, 0.3336, 0.5425], ["Si", 0.6665, 0.667, 0.5424], ["Si", 0.8332, 0.0005, 0.5428], ["Si", 0.6681, 0.1672, 0.5432], ["Si", 0.8338, 0.5, 0.5425], ["Si", 0.9996, 0.8328, 0.5419], ["Si", 0.0005, 0.3326, 0.5434], ["C", 0.1667, 0.5, 0.5288], ["C", 0.3333, 0.8333, 0.5288], ["C", 0.1667, 1.0, 0.5288], ["C", 0.3333, 0.3333, 0.5288], ["C", 0.5, 0.6667, 0.5288], ["C", 0.5, 0.1667, 0.5288], ["C", 0.6667, 0.5, 0.5288], ["C", 0.8333, 0.8333, 0.5288], ["C", 0.6667, 1.0, 0.5288], ["C", 0.8333, 0.3333, 0.5288], ["C", 0.0, 0.6667, 0.5288], ["C", 0.0, 0.1667, 0.5288], ["Si", 0.1667, 0.5, 0.4876], ["Si", 0.3333, 0.8333, 0.4876], ["Si", 0.1667, 1.0, 0.4876], ["Si", 0.3333, 0.3333, 0.4876], ["Si", 0.5, 0.6667, 0.4876], ["Si", 0.5, 0.1667, 0.4876], ["Si", 0.6667, 0.5, 0.4876], ["Si", 0.8333, 0.8333, 0.4876], ["Si", 0.6667, 1.0, 0.4876], ["Si", 0.8333, 0.3333, 0.4876], ["Si", 0.0, 0.6667, 0.4876], ["Si", 0.0, 0.1667, 0.4876], ["C", 0.1667, 0.6667, 0.4738], ["C", 0.3333, 0.0, 0.4738], ["C", 0.1667, 0.1667, 0.4738], ["C", 0.3333, 0.5, 0.4738], ["C", 0.5, 0.8333, 0.4738], ["C", 0.5, 0.3333, 0.4738], ["C", 0.6667, 0.6667, 0.4738], ["C", 0.8333, 0.0, 0.4738], ["C", 0.6667, 0.1667, 0.4738], ["C", 0.8333, 0.5, 0.4738], ["C", 0.0, 0.8333, 0.4738], ["C", 0.0, 0.3333, 0.4738], ["Si", 0.1667, 0.6667, 0.4327], ["Si", 0.3333, 0.0, 0.4327], ["Si", 0.1667, 0.1667, 0.4327], ["Si", 0.3333, 0.5, 0.4327], ["Si", 0.5, 0.8333, 0.4327], ["Si", 0.5, 0.3333, 0.4327], ["Si", 0.6667, 0.6667, 0.4327], ["Si", 0.8333, 0.0, 0.4327], ["Si", 0.6667, 0.1667, 0.4327], ["Si", 0.8333, 0.5, 0.4327], ["Si", 0.0, 0.8333, 0.4327], ["Si", 0.0, 0.3333, 0.4327], ["C", 1.0, 0.5, 0.4191], ["C", 0.1667, 0.8333, 0.4191], ["C", 0.0, 0.0, 0.4191], ["C", 0.1667, 0.3333, 0.4191], ["C", 0.3333, 0.6667, 0.4191], ["C", 0.3333, 0.1667, 0.4191], ["C", 0.5, 0.5, 0.4191], ["C", 0.6667, 0.8333, 0.4191], ["C", 0.5, 1.0, 0.4191], ["C", 0.6667, 0.3333, 0.4191], ["C", 0.8333, 0.6667, 0.4191], ["C", 0.8333, 0.1667, 0.4191], ["Si", 1.0, 0.5, 0.3778], ["Si", 0.1667, 0.8333, 0.3778], ["Si", 0.0, 0.0, 0.3778], ["Si", 0.1667, 0.3333, 0.3778], ["Si", 0.3333, 0.6667, 0.3778], ["Si", 0.3333, 0.1667, 0.3778], ["Si", 0.5, 0.5, 0.3778], ["Si", 0.6667, 0.8333, 0.3778], ["Si", 0.5, 1.0, 0.3778], ["Si", 0.6667, 0.3333, 0.3778], ["Si", 0.8333, 0.6667, 0.3778], ["Si", 0.8333, 0.1667, 0.3778], ["C", 0.1667, 0.6667, 0.3641], ["C", 0.3333, 0.0, 0.3641], ["C", 0.1667, 0.1667, 0.3641], ["C", 0.3333, 0.5, 0.3641], ["C", 0.5, 0.8333, 0.3641], ["C", 0.5, 0.3333, 0.3641], ["C", 0.6667, 0.6667, 0.3641], ["C", 0.8333, 0.0, 0.3641], ["C", 0.6667, 0.1667, 0.3641], ["C", 0.8333, 0.5, 0.3641], ["C", 0.0, 0.8333, 0.3641], ["C", 0.0, 0.3333, 0.3641], ["H", 0.1667, 0.6667, 0.3407], ["H", 0.3333, 0.0, 0.3407], ["H", 0.1667, 0.1667, 0.3407], ["H", 0.3333, 0.5, 0.3407], ["H", 0.5, 0.8333, 0.3407], ["H", 0.5, 0.3333, 0.3407], ["H", 0.6667, 0.6667, 0.3407], ["H", 0.8333, 0.0, 0.3407], ["H", 0.6667, 0.1667, 0.3407], ["H", 0.8333, 0.5, 0.3407], ["H", 0.0, 0.8333, 0.3407], ["H", 0.0, 0.3333, 0.3407], ["Si", 0.9999, 0.4986, 0.9999], ["Si", 0.1614, 0.8291, 0.9985], ["Si", 0.0028, 0.0061, 1.0], ["Si", 0.171, 0.3397, 0.9969], ["Si", 0.3348, 0.6711, 0.001], ["Si", 0.3304, 0.1656, 0.9976], ["Si", 0.5004, 0.5018, 0.0017], ["Si", 0.6662, 0.8346, 0.0012], ["Si", 0.4984, 0.0007, 0.9986], ["Si", 0.6648, 0.3352, 0.0013], ["Si", 0.833, 0.6667, 0.0013], ["Si", 0.834, 0.1689, 0.9986], ["C", 0.1657, 0.6675, 0.0136], ["C", 0.329, 0.9983, 0.012], ["C", 0.1686, 0.1716, 0.0125], ["C", 0.3336, 0.5028, 0.0136], ["C", 0.5004, 0.8367, 0.0142], ["C", 0.4967, 0.332, 0.0137], ["C", 0.6672, 0.6673, 0.0145], ["C", 0.8347, 0.0027, 0.0134], ["C", 0.6663, 0.1679, 0.0133], ["C", 0.8331, 0.5003, 0.0141], ["C", 0.9999, 0.836, 0.0134], ["C", 0.0021, 0.3334, 0.0125], ["Si", 0.1666, 0.6671, 0.0547], ["Si", 0.3322, 0.9996, 0.054], ["Si", 0.1672, 0.1679, 0.0542], ["Si", 0.3326, 0.5, 0.0548], ["Si", 0.5, 0.8343, 0.055], ["Si", 0.4987, 0.3323, 0.0549], ["Si", 0.6667, 0.6667, 0.0554], ["Si", 0.8339, 0.001, 0.0547], ["Si", 0.6667, 0.1666, 0.0546], ["Si", 0.8333, 0.4998, 0.0551], ["Si", 0.0006, 0.8342, 0.0548], ["Si", 0.0007, 0.3331, 0.0541], ["C", 0.1667, 0.5, 0.0685], ["C", 0.3333, 0.8333, 0.0685], ["C", 0.1667, 1.0, 0.0685], ["C", 0.3333, 0.3333, 0.0685], ["C", 0.5, 0.6667, 0.0685], ["C", 0.5, 0.1667, 0.0685], ["C", 0.6667, 0.5, 0.0685], ["C", 0.8333, 0.8333, 0.0685], ["C", 0.6667, 1.0, 0.0685], ["C", 0.8333, 0.3333, 0.0685], ["C", 0.0, 0.6667, 0.0685], ["C", 0.0, 0.1667, 0.0685], ["Si", 0.1667, 0.5, 0.1098], ["Si", 0.3333, 0.8333, 0.1098], ["Si", 0.1667, 1.0, 0.1098], ["Si", 0.3333, 0.3333, 0.1098], ["Si", 0.5, 0.6667, 0.1098], ["Si", 0.5, 0.1667, 0.1098], ["Si", 0.6667, 0.5, 0.1098], ["Si", 0.8333, 0.8333, 0.1098], ["Si", 0.6667, 1.0, 0.1098], ["Si", 0.8333, 0.3333, 0.1098], ["Si", 0.0, 0.6667, 0.1098], ["Si", 0.0, 0.1667, 0.1098], ["C", 0.1667, 0.6667, 0.1235], ["C", 0.3333, 0.0, 0.1235], ["C", 0.1667, 0.1667, 0.1235], ["C", 0.3333, 0.5, 0.1235], ["C", 0.5, 0.8333, 0.1235], ["C", 0.5, 0.3333, 0.1235], ["C", 0.6667, 0.6667, 0.1235], ["C", 0.8333, 0.0, 0.1235], ["C", 0.6667, 0.1667, 0.1235], ["C", 0.8333, 0.5, 0.1235], ["C", 0.0, 0.8333, 0.1235], ["C", 0.0, 0.3333, 0.1235], ["Si", 0.1667, 0.6667, 0.1647], ["Si", 0.3333, 0.0, 0.1647], ["Si", 0.1667, 0.1667, 0.1647], ["Si", 0.3333, 0.5, 0.1647], ["Si", 0.5, 0.8333, 0.1647], ["Si", 0.5, 0.3333, 0.1647], ["Si", 0.6667, 0.6667, 0.1647], ["Si", 0.8333, 0.0, 0.1647], ["Si", 0.6667, 0.1667, 0.1647], ["Si", 0.8333, 0.5, 0.1647], ["Si", 0.0, 0.8333, 0.1647], ["Si", 0.0, 0.3333, 0.1647], ["C", 1.0, 0.5, 0.1782], ["C", 0.1667, 0.8333, 0.1782], ["C", 0.0, 0.0, 0.1782], ["C", 0.1667, 0.3333, 0.1782], ["C", 0.3333, 0.6667, 0.1782], ["C", 0.3333, 0.1667, 0.1782], ["C", 0.5, 0.5, 0.1782], ["C", 0.6667, 0.8333, 0.1782], ["C", 0.5, 1.0, 0.1782], ["C", 0.6667, 0.3333, 0.1782], ["C", 0.8333, 0.6667, 0.1782], ["C", 0.8333, 0.1667, 0.1782], ["Si", 1.0, 0.5, 0.2195], ["Si", 0.1667, 0.8333, 0.2195], ["Si", 0.0, 0.0, 0.2195], ["Si", 0.1667, 0.3333, 0.2195], ["Si", 0.3333, 0.6667, 0.2195], ["Si", 0.3333, 0.1667, 0.2195], ["Si", 0.5, 0.5, 0.2195], ["Si", 0.6667, 0.8333, 0.2195], ["Si", 0.5, 1.0, 0.2195], ["Si", 0.6667, 0.3333, 0.2195], ["Si", 0.8333, 0.6667, 0.2195], ["Si", 0.8333, 0.1667, 0.2195], ["C", 0.1667, 0.6667, 0.2333], ["C", 0.3333, 0.0, 0.2333], ["C", 0.1667, 0.1667, 0.2333], ["C", 0.3333, 0.5, 0.2333], ["C", 0.5, 0.8333, 0.2333], ["C", 0.5, 0.3333, 0.2333], ["C", 0.6667, 0.6667, 0.2333], ["C", 0.8333, 0.0, 0.2333], ["C", 0.6667, 0.1667, 0.2333], ["C", 0.8333, 0.5, 0.2333], ["C", 0.0, 0.8333, 0.2333], ["C", 0.0, 0.3333, 0.2333], ["H", 0.1667, 0.6667, 0.2566], ["H", 0.3333, 0.0, 0.2566], ["H", 0.1667, 0.1667, 0.2566], ["H", 0.3333, 0.5, 0.2566], ["H", 0.5, 0.8333, 0.2566], ["H", 0.5, 0.3333, 0.2566], ["H", 0.6667, 0.6667, 0.2566], ["H", 0.8333, 0.0, 0.2566], ["H", 0.6667, 0.1667, 0.2566], ["H", 0.8333, 0.5, 0.2566], ["H", 0.0, 0.8333, 0.2566], ["H", 0.0, 0.3333, 0.2566], ["N", 0.6552, 0.9625, 0.9081], ["N", 0.1875, 0.3503, 0.9587], ["O", 0.7956, 0.086, 0.733], ["O", 0.1327, 0.1989, 0.831], ["O", 0.0142, 0.318, 0.6911], ["O", 0.8328, 0.01, 0.8103], ["O", 0.4706, 0.3017, 0.6843], ["Ga", 0.7896, 0.626, 0.7094], ["Ga", 0.0019, 0.9341, 0.8874], ["N", 0.6189, 0.3309, 0.8026], ["Ga", 0.9746, 0.6357, 0.9452], ["O", 0.7479, 0.8275, 0.7502], ["Ga", 0.1614, 0.1755, 0.9421], ["O", 0.1958, 0.1299, 0.7244], ["N", 0.2686, 0.9655, 0.6911], ["N", 0.844, 0.1654, 0.6383], ["Ga", 0.0276, 0.9934, 0.8198], ["Mg", 0.1807, 0.9895, 0.6508], ["Mg", 0.9611, 0.6384, 0.8709], ["Mg", 0.2537, 0.9109, 0.8589], ["Mg", 0.6127, 0.0718, 0.723], ["Ga", 0.3623, 0.8479, 0.6994], ["Ga", 0.9452, 0.2869, 0.7326], ["Ga", 0.3717, 0.1488, 0.7109], ["O", 0.3807, 0.0117, 0.899], ["Mg", 0.7756, 0.673, 0.7687], ["O", 0.1311, 0.892, 0.823], ["Mg", 0.3346, 0.2541, 0.8224], ["N", 0.1447, 0.1377, 0.8996], ["O", 0.3478, 0.2991, 0.7801], ["O", 0.6702, 0.3509, 0.6339], ["Mg", 0.8229, 0.3932, 0.787], ["O", 0.8367, 0.3747, 0.7426], ["O", 0.1624, 0.8257, 0.6311], ["Ga", 0.0779, 0.7215, 0.8044], ["Mg", 0.8372, 0.8401, 0.653], ["Ga", 0.4944, 0.3416, 0.9449], ["Mg", 0.3654, 0.1848, 0.8883], ["Ga", 0.1211, 0.2563, 0.871], ["O", 0.6825, 0.6384, 0.8063], ["O", 0.3473, 0.6766, 0.9652], ["O", 0.3585, 0.4948, 0.6903], ["Mg", 0.6704, 0.3386, 0.7133], ["Ga", 0.6807, 0.5212, 0.6559], ["N", 0.5159, 0.3816, 0.9051], ["Ga", 0.2201, 0.5846, 0.8433], ["Ga", 0.4883, 0.8843, 0.8259], ["O", 0.3787, 0.134, 0.8473], ["Ga", 0.8197, 0.149, 0.9041], ["N", 0.6389, 0.4977, 0.7388], ["N", 0.7024, 0.2354, 0.908], ["O", 0.1666, 0.309, 0.6367], ["O", 0.458, 0.441, 0.8386], ["Ga", 0.5109, 0.5522, 0.7193], ["Mg", 0.8734, 0.0241, 0.7679], ["Ga", 0.8135, 0.1415, 0.8342], ["O", 0.232, 0.4568, 0.8701], ["O", 0.5357, 0.7798, 0.8023], ["O", 0.0489, 0.0027, 0.779], ["O", 0.2502, 0.5188, 0.8067], ["Mg", 0.511, 0.1805, 0.6561], ["N", 0.4935, 0.165, 0.7415], ["O", 0.0069, 0.0135, 0.9635], ["Mg", 0.3576, 0.9523, 0.7638], ["Mg", 0.3156, 0.9756, 0.9407], ["O", 0.667, 0.8385, 0.6338], ["Ga", 0.5606, 0.0504, 0.8874], ["O", 0.4453, 0.9941, 0.8006], ["O", 0.996, 0.5014, 0.9648], ["Mg", 0.3483, 0.3498, 0.6584], ["Mg", 0.6506, 0.0158, 0.6564], ["O", 0.6528, 0.3339, 0.9647], ["Ga", 0.7075, 0.4157, 0.898], ["O", 0.3407, 0.6657, 0.6337], ["O", 0.7973, 0.4902, 0.6838], ["Mg", 0.8441, 0.3424, 0.6608], ["Mg", 0.7211, 0.8106, 0.8289], ["Ga", 0.9931, 0.161, 0.6606], ["O", 0.8315, 0.8265, 0.9083], ["O", 0.5892, 0.7127, 0.8609], ["O", 0.6683, 0.8289, 0.9661], ["O", 0.3369, 0.1706, 0.6333], ["O", 0.8944, 0.56, 0.9105], ["O", 0.3399, 0.7812, 0.8512], ["Ga", 0.0758, 0.9404, 0.7072], ["Mg", 0.5028, 0.6889, 0.6609], ["O", 0.5007, 0.4997, 0.9654], ["Mg", 0.4609, 0.5659, 0.8043], ["O", 0.8406, 0.6721, 0.9653], ["O", 0.499, 0.0163, 0.6331], ["O", 0.2121, 0.6671, 0.6891], ["O", 0.0607, 0.6058, 0.8372], ["Ga", 0.6557, 0.7983, 0.8949], ["O", 0.9248, 0.1968, 0.8704], ["N", 0.9527, 0.9893, 0.6853], ["O", 0.5433, 0.8679, 0.6861], ["O", 0.8266, 0.6708, 0.6326], ["O", 0.1191, 0.494, 0.7373], ["O", 0.9707, 0.7525, 0.7243], ["O", 0.0432, 0.2411, 0.7631], ["O", 0.0125, 0.9949, 0.631], ["O", 0.9103, 0.9042, 0.8517], ["Ga", 0.5314, 0.325, 0.7655], ["O", 0.6584, 0.1808, 0.6851], ["O", 0.9137, 0.6077, 0.782], ["O", 0.1455, 0.8133, 0.9616], ["N", 0.3274, 0.1659, 0.9589], ["O", 0.9966, 0.4965, 0.6339], ["O", 0.5107, 0.5049, 0.6345], ["O", 0.1967, 0.7456, 0.772], ["O", 0.4493, 0.879, 0.7373], ["Ga", 0.3504, 0.525, 0.9455], ["Mg", 0.5598, 0.8039, 0.76], ["Mg", 0.7615, 0.9037, 0.71], ["Ga", 0.5349, 0.1575, 0.8238], ["Ga", 0.189, 0.491, 0.7006], ["Mg", 0.8348, 0.8384, 0.9488], ["O", 0.4329, 0.5995, 0.7513], ["N", 0.4978, 0.0006, 0.9612], ["Ga", 0.1768, 0.1769, 0.7614], ["Mg", 0.4503, 0.5214, 0.8785], ["Mg", 0.2632, 0.6025, 0.767], ["Mg", 0.5193, 0.8359, 0.943], ["Mg", 0.0202, 0.6125, 0.7446], ["Mg", 0.0841, 0.3215, 0.8032], ["O", 0.0934, 0.83, 0.8864], ["O", 0.9006, 0.303, 0.8119], ["N", 0.6692, 0.6703, 0.6864], ["O", 0.8242, 0.1726, 0.9628], ["Ga", 0.6471, 0.4814, 0.8293], ["N", 0.6188, 0.0655, 0.8469], ["Ga", 0.6605, 0.1717, 0.948], ["O", 0.4671, 0.6472, 0.9159], ["O", 0.7595, 0.4948, 0.8602], ["Mg", 0.1673, 0.6653, 0.6486]]}, "structure_after_r2scan": {"lattice_angstrom": [[9.228, 5.328, 0.0], [-9.228, 5.328, 0.0], [0.0, 0.0, 45.878]], "sites_fractional": [["Si", 0.9985, 0.4955, 0.5981], ["Si", 0.1655, 0.8295, 0.5958], ["Si", 0.0021, 0.9981, 0.5954], ["Si", 0.1653, 0.3274, 0.5997], ["Si", 0.3365, 0.6656, 0.598], ["Si", 0.3334, 0.1661, 0.5969], ["Si", 0.5022, 0.5001, 0.5975], ["Si", 0.6665, 0.8345, 0.5975], ["Si", 0.4985, 0.0014, 0.5976], ["Si", 0.6686, 0.3351, 0.5972], ["Si", 0.834, 0.6663, 0.5965], ["Si", 0.837, 0.1647, 0.6004], ["C", 0.1673, 0.6626, 0.584], ["C", 0.3323, 0.9994, 0.5833], ["C", 0.1681, 0.1666, 0.5834], ["C", 0.3331, 0.4962, 0.5853], ["C", 0.5003, 0.8342, 0.5841], ["C", 0.501, 0.3333, 0.584], ["C", 0.6663, 0.6668, 0.5838], ["C", 0.8341, 0.9991, 0.584], ["C", 0.6697, 0.1676, 0.5849], ["C", 0.8344, 0.4998, 0.5837], ["C", 0.9996, 0.8306, 0.5826], ["C", 0.0015, 0.3307, 0.585], ["Si", 0.1668, 0.6655, 0.5427], ["Si", 0.3332, 0.0, 0.5423], ["Si", 0.167, 0.1672, 0.5424], ["Si", 0.3327, 0.4987, 0.5431], ["Si", 0.5, 0.8336, 0.5428], ["Si", 0.5001, 0.3333, 0.5425], ["Si", 0.6663, 0.6668, 0.5425], ["Si", 0.8331, 0.0002, 0.5427], ["Si", 0.6679, 0.167, 0.5432], ["Si", 0.8337, 0.4998, 0.5425], ["Si", 0.9996, 0.8325, 0.5419], ["Si", 0.0003, 0.3324, 0.5433], ["C", 0.1667, 0.5, 0.5288], ["C", 0.3333, 0.8333, 0.5288], ["C", 0.1667, 1.0, 0.5288], ["C", 0.3333, 0.3333, 0.5288], ["C", 0.5, 0.6667, 0.5288], ["C", 0.5, 0.1667, 0.5288], ["C", 0.6667, 0.5, 0.5288], ["C", 0.8333, 0.8333, 0.5288], ["C", 0.6667, 1.0, 0.5288], ["C", 0.8333, 0.3333, 0.5288], ["C", 0.0, 0.6667, 0.5288], ["C", 0.0, 0.1667, 0.5288], ["Si", 0.1667, 0.5, 0.4876], ["Si", 0.3333, 0.8333, 0.4876], ["Si", 0.1667, 1.0, 0.4876], ["Si", 0.3333, 0.3333, 0.4876], ["Si", 0.5, 0.6667, 0.4876], ["Si", 0.5, 0.1667, 0.4876], ["Si", 0.6667, 0.5, 0.4876], ["Si", 0.8333, 0.8333, 0.4876], ["Si", 0.6667, 1.0, 0.4876], ["Si", 0.8333, 0.3333, 0.4876], ["Si", 0.0, 0.6667, 0.4876], ["Si", 0.0, 0.1667, 0.4876], ["C", 0.1667, 0.6667, 0.4738], ["C", 0.3333, 0.0, 0.4738], ["C", 0.1667, 0.1667, 0.4738], ["C", 0.3333, 0.5, 0.4738], ["C", 0.5, 0.8333, 0.4738], ["C", 0.5, 0.3333, 0.4738], ["C", 0.6667, 0.6667, 0.4738], ["C", 0.8333, 0.0, 0.4738], ["C", 0.6667, 0.1667, 0.4738], ["C", 0.8333, 0.5, 0.4738], ["C", 0.0, 0.8333, 0.4738], ["C", 0.0, 0.3333, 0.4738], ["Si", 0.1667, 0.6667, 0.4327], ["Si", 0.3333, 0.0, 0.4327], ["Si", 0.1667, 0.1667, 0.4327], ["Si", 0.3333, 0.5, 0.4327], ["Si", 0.5, 0.8333, 0.4327], ["Si", 0.5, 0.3333, 0.4327], ["Si", 0.6667, 0.6667, 0.4327], ["Si", 0.8333, 0.0, 0.4327], ["Si", 0.6667, 0.1667, 0.4327], ["Si", 0.8333, 0.5, 0.4327], ["Si", 0.0, 0.8333, 0.4327], ["Si", 0.0, 0.3333, 0.4327], ["C", 1.0, 0.5, 0.4191], ["C", 0.1667, 0.8333, 0.4191], ["C", 0.0, 0.0, 0.4191], ["C", 0.1667, 0.3333, 0.4191], ["C", 0.3333, 0.6667, 0.4191], ["C", 0.3333, 0.1667, 0.4191], ["C", 0.5, 0.5, 0.4191], ["C", 0.6667, 0.8333, 0.4191], ["C", 0.5, 1.0, 0.4191], ["C", 0.6667, 0.3333, 0.4191], ["C", 0.8333, 0.6667, 0.4191], ["C", 0.8333, 0.1667, 0.4191], ["Si", 1.0, 0.5, 0.3778], ["Si", 0.1667, 0.8333, 0.3778], ["Si", 0.0, 0.0, 0.3778], ["Si", 0.1667, 0.3333, 0.3778], ["Si", 0.3333, 0.6667, 0.3778], ["Si", 0.3333, 0.1667, 0.3778], ["Si", 0.5, 0.5, 0.3778], ["Si", 0.6667, 0.8333, 0.3778], ["Si", 0.5, 1.0, 0.3778], ["Si", 0.6667, 0.3333, 0.3778], ["Si", 0.8333, 0.6667, 0.3778], ["Si", 0.8333, 0.1667, 0.3778], ["C", 0.1667, 0.6667, 0.3641], ["C", 0.3333, 0.0, 0.3641], ["C", 0.1667, 0.1667, 0.3641], ["C", 0.3333, 0.5, 0.3641], ["C", 0.5, 0.8333, 0.3641], ["C", 0.5, 0.3333, 0.3641], ["C", 0.6667, 0.6667, 0.3641], ["C", 0.8333, 0.0, 0.3641], ["C", 0.6667, 0.1667, 0.3641], ["C", 0.8333, 0.5, 0.3641], ["C", 0.0, 0.8333, 0.3641], ["C", 0.0, 0.3333, 0.3641], ["H", 0.1667, 0.6667, 0.3407], ["H", 0.3333, 0.0, 0.3407], ["H", 0.1667, 0.1667, 0.3407], ["H", 0.3333, 0.5, 0.3407], ["H", 0.5, 0.8333, 0.3407], ["H", 0.5, 0.3333, 0.3407], ["H", 0.6667, 0.6667, 0.3407], ["H", 0.8333, 0.0, 0.3407], ["H", 0.6667, 0.1667, 0.3407], ["H", 0.8333, 0.5, 0.3407], ["H", 0.0, 0.8333, 0.3407], ["H", 0.0, 0.3333, 0.3407], ["Si", 0.9993, 0.4984, 0.9998], ["Si", 0.1605, 0.8283, 0.9986], ["Si", 0.0019, 0.0052, 0.0], ["Si", 0.1698, 0.3388, 0.997], ["Si", 0.334, 0.6701, 0.0009], ["Si", 0.3295, 0.1648, 0.9977], ["Si", 0.5001, 0.5017, 0.0016], ["Si", 0.6654, 0.8339, 0.0012], ["Si", 0.4979, 1.0, 0.9986], ["Si", 0.6645, 0.3354, 0.0013], ["Si", 0.8324, 0.6662, 0.0013], ["Si", 0.8331, 0.1685, 0.9986], ["C", 0.1653, 0.6667, 0.0135], ["C", 0.3287, 0.9978, 0.012], ["C", 0.1677, 0.1706, 0.0125], ["C", 0.3331, 0.5023, 0.0136], ["C", 0.4997, 0.8359, 0.0142], ["C", 0.4964, 0.3319, 0.0136], ["C", 0.6667, 0.6669, 0.0144], ["C", 0.8339, 0.0023, 0.0133], ["C", 0.6657, 0.1679, 0.0132], ["C", 0.8326, 0.4999, 0.014], ["C", 0.9993, 0.8354, 0.0134], ["C", 0.0012, 0.333, 0.0125], ["Si", 0.1665, 0.667, 0.0547], ["Si", 0.332, 0.9993, 0.054], ["Si", 0.167, 0.1677, 0.0542], ["Si", 0.3326, 0.4999, 0.0548], ["Si", 0.4999, 0.8341, 0.0549], ["Si", 0.4987, 0.3323, 0.0548], ["Si", 0.6667, 0.6666, 0.0553], ["Si", 0.8337, 0.0009, 0.0546], ["Si", 0.6666, 0.1666, 0.0545], ["Si", 0.8332, 0.4997, 0.055], ["Si", 0.0003, 0.834, 0.0547], ["Si", 0.0005, 0.3329, 0.0541], ["C", 0.1667, 0.5, 0.0685], ["C", 0.3333, 0.8333, 0.0685], ["C", 0.1667, 1.0, 0.0685], ["C", 0.3333, 0.3333, 0.0685], ["C", 0.5, 0.6667, 0.0685], ["C", 0.5, 0.1667, 0.0685], ["C", 0.6667, 0.5, 0.0685], ["C", 0.8333, 0.8333, 0.0685], ["C", 0.6667, 1.0, 0.0685], ["C", 0.8333, 0.3333, 0.0685], ["C", 0.0, 0.6667, 0.0685], ["C", 0.0, 0.1667, 0.0685], ["Si", 0.1667, 0.5, 0.1098], ["Si", 0.3333, 0.8333, 0.1098], ["Si", 0.1667, 1.0, 0.1098], ["Si", 0.3333, 0.3333, 0.1098], ["Si", 0.5, 0.6667, 0.1098], ["Si", 0.5, 0.1667, 0.1098], ["Si", 0.6667, 0.5, 0.1098], ["Si", 0.8333, 0.8333, 0.1098], ["Si", 0.6667, 1.0, 0.1098], ["Si", 0.8333, 0.3333, 0.1098], ["Si", 0.0, 0.6667, 0.1098], ["Si", 0.0, 0.1667, 0.1098], ["C", 0.1667, 0.6667, 0.1235], ["C", 0.3333, 0.0, 0.1235], ["C", 0.1667, 0.1667, 0.1235], ["C", 0.3333, 0.5, 0.1235], ["C", 0.5, 0.8333, 0.1235], ["C", 0.5, 0.3333, 0.1235], ["C", 0.6667, 0.6667, 0.1235], ["C", 0.8333, 0.0, 0.1235], ["C", 0.6667, 0.1667, 0.1235], ["C", 0.8333, 0.5, 0.1235], ["C", 0.0, 0.8333, 0.1235], ["C", 0.0, 0.3333, 0.1235], ["Si", 0.1667, 0.6667, 0.1647], ["Si", 0.3333, 0.0, 0.1647], ["Si", 0.1667, 0.1667, 0.1647], ["Si", 0.3333, 0.5, 0.1647], ["Si", 0.5, 0.8333, 0.1647], ["Si", 0.5, 0.3333, 0.1647], ["Si", 0.6667, 0.6667, 0.1647], ["Si", 0.8333, 0.0, 0.1647], ["Si", 0.6667, 0.1667, 0.1647], ["Si", 0.8333, 0.5, 0.1647], ["Si", 0.0, 0.8333, 0.1647], ["Si", 0.0, 0.3333, 0.1647], ["C", 1.0, 0.5, 0.1782], ["C", 0.1667, 0.8333, 0.1782], ["C", 0.0, 0.0, 0.1782], ["C", 0.1667, 0.3333, 0.1782], ["C", 0.3333, 0.6667, 0.1782], ["C", 0.3333, 0.1667, 0.1782], ["C", 0.5, 0.5, 0.1782], ["C", 0.6667, 0.8333, 0.1782], ["C", 0.5, 1.0, 0.1782], ["C", 0.6667, 0.3333, 0.1782], ["C", 0.8333, 0.6667, 0.1782], ["C", 0.8333, 0.1667, 0.1782], ["Si", 1.0, 0.5, 0.2195], ["Si", 0.1667, 0.8333, 0.2195], ["Si", 0.0, 0.0, 0.2195], ["Si", 0.1667, 0.3333, 0.2195], ["Si", 0.3333, 0.6667, 0.2195], ["Si", 0.3333, 0.1667, 0.2195], ["Si", 0.5, 0.5, 0.2195], ["Si", 0.6667, 0.8333, 0.2195], ["Si", 0.5, 1.0, 0.2195], ["Si", 0.6667, 0.3333, 0.2195], ["Si", 0.8333, 0.6667, 0.2195], ["Si", 0.8333, 0.1667, 0.2195], ["C", 0.1667, 0.6667, 0.2333], ["C", 0.3333, 0.0, 0.2333], ["C", 0.1667, 0.1667, 0.2333], ["C", 0.3333, 0.5, 0.2333], ["C", 0.5, 0.8333, 0.2333], ["C", 0.5, 0.3333, 0.2333], ["C", 0.6667, 0.6667, 0.2333], ["C", 0.8333, 0.0, 0.2333], ["C", 0.6667, 0.1667, 0.2333], ["C", 0.8333, 0.5, 0.2333], ["C", 0.0, 0.8333, 0.2333], ["C", 0.0, 0.3333, 0.2333], ["H", 0.1667, 0.6667, 0.2566], ["H", 0.3333, 0.0, 0.2566], ["H", 0.1667, 0.1667, 0.2566], ["H", 0.3333, 0.5, 0.2566], ["H", 0.5, 0.8333, 0.2566], ["H", 0.5, 0.3333, 0.2566], ["H", 0.6667, 0.6667, 0.2566], ["H", 0.8333, 0.0, 0.2566], ["H", 0.6667, 0.1667, 0.2566], ["H", 0.8333, 0.5, 0.2566], ["H", 0.0, 0.8333, 0.2566], ["H", 0.0, 0.3333, 0.2566], ["N", 0.6511, 0.9585, 0.9076], ["N", 0.1884, 0.3488, 0.9587], ["O", 0.7923, 0.0811, 0.7327], ["O", 0.1288, 0.1946, 0.8308], ["O", 0.0132, 0.313, 0.6911], ["O", 0.8274, 0.0055, 0.8099], ["O", 0.4658, 0.2961, 0.6843], ["Ga", 0.7863, 0.6202, 0.7093], ["Ga", 0.9982, 0.9309, 0.8873], ["N", 0.6162, 0.3277, 0.8024], ["Ga", 0.9728, 0.6344, 0.9454], ["O", 0.7464, 0.8226, 0.7498], ["Ga", 0.1592, 0.1732, 0.9423], ["O", 0.1932, 0.123, 0.7247], ["N", 0.2648, 0.9594, 0.6913], ["N", 0.8416, 0.1624, 0.6381], ["Ga", 0.0238, 0.9891, 0.8197], ["Mg", 0.1783, 0.9871, 0.6509], ["Mg", 0.9571, 0.6341, 0.871], ["Mg", 0.2507, 0.9073, 0.8591], ["Mg", 0.6081, 0.0615, 0.7216], ["Ga", 0.3573, 0.8411, 0.6993], ["Ga", 0.943, 0.2819, 0.7323], ["Ga", 0.3692, 0.1434, 0.7108], ["O", 0.377, 0.0072, 0.899], ["Mg", 0.7733, 0.6679, 0.7685], ["O", 0.1279, 0.8884, 0.8232], ["Mg", 0.3312, 0.2507, 0.8225], ["N", 0.1412, 0.1347, 0.8995], ["O", 0.3442, 0.2905, 0.7799], ["O", 0.6684, 0.3482, 0.6337], ["Mg", 0.8201, 0.3893, 0.7871], ["O", 0.837, 0.372, 0.7425], ["O", 0.1601, 0.8235, 0.6313], ["Ga", 0.0752, 0.7183, 0.8044], ["Mg", 0.8353, 0.8375, 0.6527], ["Ga", 0.4925, 0.3402, 0.9451], ["Mg", 0.3615, 0.1804, 0.8887], ["Ga", 0.1175, 0.2525, 0.8707], ["O", 0.6802, 0.6356, 0.8059], ["O", 0.3465, 0.6752, 0.965], ["O", 0.3574, 0.4916, 0.6905], ["Mg", 0.6693, 0.333, 0.7133], ["Ga", 0.6801, 0.5191, 0.6553], ["N", 0.5121, 0.3779, 0.9051], ["Ga", 0.2166, 0.581, 0.843], ["Ga", 0.4847, 0.8813, 0.8257], ["O", 0.376, 0.1316, 0.8475], ["Ga", 0.8154, 0.1442, 0.9039], ["N", 0.6363, 0.4917, 0.7385], ["N", 0.6998, 0.2326, 0.9078], ["O", 0.1658, 0.3077, 0.6365], ["O", 0.4546, 0.4386, 0.8379], ["Ga", 0.5093, 0.548, 0.7194], ["Mg", 0.8699, 0.0196, 0.7676], ["Ga", 0.8097, 0.1373, 0.8342], ["O", 0.2278, 0.4528, 0.8696], ["O", 0.5314, 0.776, 0.8022], ["O", 0.0437, 0.9966, 0.7789], ["O", 0.2464, 0.5155, 0.8063], ["Mg", 0.5092, 0.1781, 0.6556], ["N", 0.4922, 0.1584, 0.7412], ["O", 0.0053, 0.0119, 0.9635], ["Mg", 0.3549, 0.9477, 0.7635], ["Mg", 0.3153, 0.9744, 0.9411], ["O", 0.6652, 0.8364, 0.6338], ["Ga", 0.5573, 0.0474, 0.8874], ["O", 0.4422, 0.9915, 0.8004], ["O", 0.9962, 0.501, 0.9647], ["Mg", 0.3471, 0.3474, 0.6581], ["Mg", 0.6479, 0.0122, 0.6559], ["O", 0.6514, 0.3329, 0.9646], ["Ga", 0.7042, 0.4131, 0.8981], ["O", 0.3396, 0.6645, 0.6337], ["O", 0.7935, 0.4853, 0.6835], ["Mg", 0.8419, 0.3396, 0.6602], ["Mg", 0.7165, 0.8066, 0.8287], ["Ga", 0.9917, 0.1574, 0.6596], ["O", 0.8285, 0.8252, 0.9083], ["O", 0.5867, 0.7093, 0.8607], ["O", 0.667, 0.8281, 0.966], ["O", 0.3346, 0.1679, 0.6333], ["O", 0.8908, 0.5571, 0.9107], ["O", 0.3357, 0.7773, 0.8509], ["Ga", 0.0733, 0.9345, 0.7071], ["Mg", 0.5006, 0.6865, 0.6606], ["O", 0.4998, 0.4988, 0.9653], ["Mg", 0.4578, 0.5619, 0.8032], ["O", 0.8391, 0.6712, 0.9652], ["O", 0.4975, 0.0142, 0.6329], ["O", 0.2089, 0.6609, 0.6888], ["O", 0.0564, 0.6015, 0.8371], ["Ga", 0.6505, 0.7932, 0.8951], ["O", 0.9211, 0.1932, 0.8702], ["N", 0.9525, 0.986, 0.6852], ["O", 0.5411, 0.8662, 0.6863], ["O", 0.8261, 0.6692, 0.6326], ["O", 0.1197, 0.4904, 0.7373], ["O", 0.9688, 0.7458, 0.7238], ["O", 0.0404, 0.2356, 0.7629], ["O", 0.0102, 0.9937, 0.631], ["O", 0.9062, 0.9012, 0.8515], ["Ga", 0.5288, 0.3185, 0.7652], ["O", 0.6559, 0.1767, 0.6846], ["O", 0.911, 0.6031, 0.782], ["O", 0.1445, 0.8128, 0.9617], ["N", 0.3262, 0.1644, 0.9588], ["O", 0.9951, 0.4941, 0.6338], ["O", 0.5091, 0.5026, 0.6345], ["O", 0.1935, 0.7419, 0.7719], ["O", 0.4438, 0.8703, 0.7373], ["Ga", 0.3495, 0.5237, 0.9456], ["Mg", 0.5592, 0.8001, 0.76], ["Mg", 0.7607, 0.8985, 0.7097], ["Ga", 0.5317, 0.1542, 0.8237], ["Ga", 0.1867, 0.4858, 0.7005], ["Mg", 0.8334, 0.8375, 0.9489], ["O", 0.4336, 0.5939, 0.7523], ["N", 0.4981, 0.0008, 0.9612], ["Ga", 0.1728, 0.1702, 0.7614], ["Mg", 0.4473, 0.5178, 0.8781], ["Mg", 0.2636, 0.602, 0.7667], ["Mg", 0.5178, 0.835, 0.9431], ["Mg", 0.0169, 0.6057, 0.7447], ["Mg", 0.0812, 0.3176, 0.8029], ["O", 0.0894, 0.8264, 0.8864], ["O", 0.8976, 0.298, 0.8116], ["N", 0.6676, 0.6676, 0.6865], ["O", 0.8226, 0.1719, 0.9628], ["Ga", 0.6439, 0.4786, 0.8291], ["N", 0.6149, 0.0616, 0.8468], ["Ga", 0.6599, 0.1716, 0.948], ["O", 0.4645, 0.6436, 0.9155], ["O", 0.755, 0.4925, 0.8602], ["Mg", 0.1655, 0.6625, 0.6483]]}, "definitions": "The barrier for holes is the channel's valence edge less the insulator's, and that for electrons is the insulator's conduction edge less the channel's. By our own rule, the glass's valence edge passes over one filled level for every 20 anions, which in oxides usually puts it 0.2 to 0.7 eV under the highest, and with nitrogen can put it further. Its conduction edge passes over up to as many empty levels that are spread over fewer than ten atoms.", "run_times": ["r²SCAN and HSE06 on the channel's crystal (8 atoms): 8 s on 16 vCPUs (Intel Xeon).", "melt, quench and vibrations of the glass with PET-MAD, 6 runs (128 atoms): 1,529 to 3,275 s each on 4 vCPUs (AMD EPYC, Intel Xeon).", "r²SCAN relaxation of the glass in the DFT code, 6 runs (128 atoms): 129 to 700 s each on 16 vCPUs (AMD EPYC, Intel Xeon).", "levels of the glass in the DFT code, once with HSE06 and twice with dielectric-dependent PBE0, 6 runs (128 atoms): 369 to 1,504 s each on 16 vCPUs (AMD EPYC, Intel Xeon).", "melt and quench of the insulator on the channel with PET-MAD, 10 runs (303 atoms): 773 to 2,758 s each on 16 vCPUs (AMD EPYC, Intel Xeon).", "r²SCAN relaxation of the stack in the DFT code, 10 runs (399 atoms): 201 to 541 s each on 16 vCPUs (AMD EPYC, Intel Xeon)."]}